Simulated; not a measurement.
{"formula": "W2Se3S", "space_group": "P-6m2", "property": "Seebeck coefficient against doping and temperature", "of": {"carriers": "electrons"}, "method": {"name": "Boltzmann equation at a constant relaxation time, on r²SCAN's bands with spin–orbit coupling and without rVV10", "program": "The DFT code and BoltzTraP2 26.3.1", "known_error": "In our tests on 18 doped crystals with gaps under 1 eV in r²SCAN, it missed 76 measured coefficients by 24 μV/K in the median, and nine in ten by under 100."}, "notes": ["BoltzTraP2 interpolated the bands from 66 k-points that symmetry leaves distinct, and misses further points near the edges by about 2 meV.", "The undoped values hang on the gap, and the coefficient above all on the assumption that electrons and holes have the same relaxation time. At 300 K they hold only for a perfect crystal, since a real one's defects can outnumber so few carriers. At 300 K the coefficient can be tens of μV/K off, since the sums count no state over 18 kT from the Fermi level.", "Each mass is that of one parabolic band with as many electrons and the same conductivity or Seebeck coefficient. Those are of the electrons alone, and count the undoped crystal's own among them.", "While one sign of carrier conducts, the coefficient depends on how the relaxation time changes with energy, and not on its length. The second set of values has scattering in proportion to the density of states, which in doped crystals missed measurements by more, nearly always falling short, and sometimes had the wrong sign.", "Doping only moves the Fermi level in the static crystal's bands, which is crude at 10²¹ per cm³. Phonon drag and polarons are left out, and whether the crystal can be so doped or so heated isn't calculated."], "caution": "Some of these results are doubtful; see the notes after them.", "structure": {"cell": {"a": 3.265, "c": 25.983}, "sites": [["W", "1a", 0, 0, 0], ["W", "1b", 0, 0, 0.5], ["W", "2h", "1/3", "2/3", 0.2543], ["Se", "2g", 0, 0, 0.1897], ["Se", "2g", 0, 0, 0.3188], ["Se", "2h", "1/3", "2/3", 0.0646], ["S", "2h", "1/3", "2/3", 0.441]], "relaxed_in": "r²SCAN+rVV10", "starting_structure": "a calculated one from the Alexandria database"}, "values": {"net_doping_per_cm3": [1e+18, 1e+19, 1e+20, 1e+21], "seebeck_coefficient_microvolt_per_K": {"300 K": [-441, -244, -66, null], "600 K": [-420, -305, -115, null], "900 K": [-117, -281, -153, null]}, "seebeck_coefficient_with_scattering_by_density_of_states_microvolt_per_K": {"300 K": [-423, -229, -57, null], "600 K": [-458, -291, -101, null], "900 K": [-304, -301, -128, null]}, "seebeck_coefficient_by_axis_microvolt_per_K": {"a": {"300 K": [-441, -244, -66, null], "600 K": [-426, -305, -115, null], "900 K": [-135, -285, -153, null]}, "c": {"300 K": [-405, -228, -185, null], "600 K": [796, 429, -769, null], "900 K": [565, 541, -584, null]}}, "conductivity_over_relaxation_time_1e18_per_ohm_m_s": {"300 K": [0.061, 0.61, 5.7, null], "600 K": [0.069, 0.58, 5.5, null], "900 K": [0.33, 0.64, 5.2, null]}, "conductivity_over_relaxation_time_by_axis_1e18_per_ohm_m_s": {"a": {"300 K": [0.092, 0.92, 8.6, null], "600 K": [0.1, 0.87, 8.2, null], "900 K": [0.48, 0.96, 7.7, null]}, "c": {"300 K": [2.3e-07, 2e-06, 3.1e-05, null], "600 K": [0.00094, 0.00013, 0.00097, null], "900 K": [0.025, 0.0098, 0.013, null]}}, "undoped_seebeck_coefficient_microvolt_per_K": {"300 K": -228, "600 K": -108, "900 K": -68}, "undoped_seebeck_coefficient_with_scattering_by_density_of_states_microvolt_per_K": {"300 K": -613, "600 K": -392, "900 K": -290}, "undoped_seebeck_coefficient_by_axis_microvolt_per_K": {"a": {"300 K": -282, "600 K": -132, "900 K": -88}, "c": {"300 K": 1089, "600 K": 704, "900 K": 557}}, "undoped_conductivity_over_relaxation_time_1e18_per_ohm_m_s": {"300 K": 6.8e-05, "600 K": 0.033, "900 K": 0.31}, "undoped_conductivity_over_relaxation_time_by_axis_1e18_per_ohm_m_s": {"a": {"300 K": 9.7e-05, "600 K": 0.048, "900 K": 0.45}, "c": {"300 K": 8e-06, "600 K": 0.0029, "900 K": 0.029}}, "undoped_carriers_of_each_sign_per_cm3": {"300 K": 680000000000000.0, "600 K": 3.6e+17, "900 K": 3.6e+18}, "fermi_level_above_the_conduction_band_bottom_eV": {"300 K": [-0.08, -0.01, 0.11, null], "600 K": [-0.19, -0.07, 0.1, null], "900 K": [-0.22, -0.14, 0.08, null]}, "conductivity_mass_in_electron_masses": {"300 K": [0.46, 0.46, 0.49, null], "600 K": [0.48, 0.49, 0.51, null], "900 K": [0.51, 0.52, 0.55, null]}, "seebeck_mass_in_electron_masses": {"300 K": [0.67, 0.64, 0.48, null], "600 K": [0.54, 0.53, 0.46, null], "900 K": [0.49, 0.49, 0.45, null]}, "highest_power_factor_over_relaxation_time_1e10_W_per_m_K2_s": {"300 K": 4.2, "600 K": 8.2, "900 K": 14}, "doping_at_that_power_factor_per_cm3": {"300 K": 3e+19, "600 K": 5e+19, "900 K": 1e+21}, "seebeck_coefficient_at_that_power_factor_microvolt_per_K": {"300 K": -166, "600 K": -170, "900 K": -69}, "with_a_coefficient_of_at_least_100_microvolt_per_K": {"highest_power_factor_over_relaxation_time_1e10_W_per_m_K2_s": {"900 K": 12}, "doping_at_that_power_factor_per_cm3": {"900 K": 9e+19}, "seebeck_coefficient_at_that_power_factor_microvolt_per_K": {"900 K": -165}}, "gap_of_these_bands_eV": 0.54}, "ground_state": {"method": "r²SCAN+rVV10", "program": "dft", "energy_above_hull_meV_per_atom": 10, "magnetic_order": "none"}, "notes_on_the_results": {"notes": ["The undoped crystal's own electrons and holes change the coefficient by 10 μV/K or more up to 10¹⁸ per cm³ at 600 K and up to 10¹⁹ at 900 K, and the second set's often at heavier doping and lower temperature too. Those values hang on the gap, and on giving electrons and holes the same relaxation time. r²SCAN usually makes a gap too narrow. HSE06 gives these bands a gap of 0.77 eV.", "The bands have a gap of 0.54 eV, against a gap of 0.61 eV without spin–orbit coupling.", "Within 0.3 eV of their bottom, the conduction bands have minima at K (2 valleys, with one spin) and at H (2 valleys, with one spin, 0.02 eV higher). Valleys with a barrier of under 15 meV between them count as one. Where the coupling parts the spins, a valley that is named for a point may lie beside it.", "A null Seebeck coefficient at one doping is where the Fermi level would lie over 0.5 eV beyond the gap, which wasn't calculated.", "The values without an axis are for grains of all orientations side by side. It can conduct under 5% as well along c as it does at best, so the coefficient there is of little use, and a few carriers of the other sign can set it.", "The highest power factor is sought among the dopings of 10¹⁷ to 10²¹ per cm³ that give the coefficient the carriers' own sign, and leave the Fermi level within 0.5 eV of the gap. At 900 K it is still rising at one of those limits. At 900 K its coefficient is under 100 μV/K in size, so the carriers' own conduction of heat would leave a poor thermoelectric.", "The remaining notes are on the crystal's structure and ground state.", "At its size, the gap in r²SCAN+rVV10 is typically 20 to 40% too narrow, by our tests, and can be under half the real one."]}, "run_times": {"this_property": ["r²SCAN single point, 2 runs (12 atoms): 10 s (49 k-points) and 23 s (288 k-points) on 4 vCPUs (AMD EPYC).", "r²SCAN single point with band energies (12 atoms, 200 k-points, bands at 79 k-points): 15 s on 16 vCPUs (AMD EPYC).", "r²SCAN single point with band energies (12 atoms, 200 k-points, bands at 25 k-points): 16 s on 4 vCPUs (AMD EPYC).", "r²SCAN+SOC single point with band energies, 3 runs (12 atoms, 162 k-points): from 30 s (bands at 13 k-points) to 44 s (bands at 38 k-points) on 16 vCPUs (AMD EPYC), summing to 1.8 min.", "BoltzTraP2, band interpolation and Boltzmann transport (12 atoms, 18 bands, 66 irreducible k-points): 6 s on 4 vCPUs (AMD EPYC).", "BoltzTraP2, band interpolation and search for valleys (12 atoms, 18 bands, 66 irreducible k-points): 5 s on 4 vCPUs (AMD EPYC).", "Together these used 37 vCPU-minutes."]}}